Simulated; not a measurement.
{"property": "capture of carriers at a defect's level", "host": "zinc-blende InP", "formula": "InP", "space_group": "F-43m", "defect": "Rh on a site of In", "symbol": "Rh_In", "level": "(+1/0)", "series": ["Capture at the levels of Rh_In in zinc-blende InP", "Capture at the (+1/0) level of Rh_In in zinc-blende InP, alone and with a neighbouring defect", "Capture at the (+1/0) level of defects on a site of In in zinc-blende InP", "Capture at the (+1/0) level of Rh on a cation's site, in several hosts"], "method": "Every value is calculated by DFT, and not measured, in our plane-wave PAW DFT code. Each is under its method's name: the screened hybrid HSE06; DD-r²SCAN, which is r²SCAN with a share of 1/ε∞ = 0.103 of unscreened exact exchange; the middle-range hybrid HISS; or plain r²SCAN, whose gap is too narrow. The cell has 216 sites, on r²SCAN's lattice, with one mean-value k-point and smooth cutoffs centred on 360 eV (HSE06 and HISS) and 450 eV (DD-r²SCAN and r²SCAN). Each charge's start came from a search of many sites, shapes and spins in r²SCAN and HSE06. HSE06 relaxed those starts. To find two states that a downhill path joins, one charge's structure is then given the other charge and relaxed. Each method relaxed both states at those spins, and followed each along the line through the minima, with closed shells kept unpolarised. Lower electronic states were searched for at both minima's structures, and not at the other points. The points take a looser SCF tolerance than the default, which moved a test's energy by under 0.2 meV. Where the carrier leaves its orbital on the defect, the difference of the two curves is extended as a straight line. Levels have Kumagai and Oba's correction (Phys. Rev. B 89, 195205), and count from that method's own band edges. The ions beyond the cell are added, as a second vibration that a point charge displaces, to the relaxation energies, Huang–Rhys factors, light, barriers and cross-sections. Cross-sections follow Alkauskas, Yan and Van de Walle (Phys. Rev. B 90, 075202), on each method's anharmonic curves. All take HSE06's electron–phonon coupling with the bands within 26 meV of the edge, uncorrected for the cell's charge, and a point charge's Sommerfeld factor at HSE06's harmonic mean mass. That analysis is by our own code. There is no spin–orbit coupling, dispersion term, vibrational entropy or narrowing of the gap by vibrations.", "lab_check": {"result": "This kind missed most of the marks that were set before it was compared with measurements. Only its levels passed. The figures are HSE06's, mostly for Si, Ge and GaN, and no gate oxide or silicon nitride was checked.", "levels": "Passed in HSE06 and DD-r²SCAN, and missed in the other two. 55 of 57 were found, and missed by 0.13 eV on average (10% of the gap), and by up to 0.67. DD-r²SCAN's missed by 0.13, HISS's by 0.18 and r²SCAN's by 0.28. Differences within a host missed by 0.14 eV, which is 90% of their mean size, though those over 0.2 eV had the right sign in 93% of pairs. The only three in oxides (Ga₂O₃ and ZnO) were all about 0.4 eV too shallow (34 to 71% of their depth). HSE06's gaps of GaN and AlN are 8% too narrow, and the other hybrids' 5 to 16% too wide. Oxides' gaps may be further off.", "relaxation_energies": "Missed. 20 were too large by 0.17 eV on average (53% of the measured mean), as an offset and not a factor, and the other hybrids' were larger still. In GaN about 0.07 eV of that comes from how the measured ones are defined. Changes within a host were good to 28%, and those over 0.1 eV had the right sign in 96% of pairs. Ten phonon energies were 37% too low, largely as they leave out the ions beyond the cell.", "light": "Missed. All 16 energies were too low, by 0.45 eV on average (17%; DD-r²SCAN's missed by 12% and HISS's by 11%) and by up to 1.3 in ZnO, though changes over 0.2 eV within a host all had the right sign. Ten widths in GaN were within 11% on average, but their order was unreliable.", "cross_sections": "Missed badly. 30 of 44 got a value. The 16 that release under three times their relaxation energy were off by a median factor of 10, and by up to 10⁵. The other 14 were off by a median factor of about 6,000, and by up to 10¹⁰ or more, nearly all too low, as were all 7 at attractive centres.", "barriers": "Missed. The cross-sections' own had a value for only 11, which missed by 0.02 eV on average, or as much as their size. Of the 16 classical barriers on the curves, 8 were under 0.1 eV, and the rest were 0.12 to 2.3 eV. So a high barrier or a small cross-section here doesn't show that the real capture is slow."}, "known_error": "A random sample, of 69 levels of 25 defects, was repeated in HSE06 in a cell about twice as large, at one k-point. In gaps over 2 eV the levels moved by 0.3% of the gap on average, the relaxation energies by 1.5% of their mean and the barriers by 5% of theirs. In narrower gaps those were 1.3%, 7% and 27%, the last mostly in a few cases. Cross-sections typically moved under twofold, but at worst by over 10⁵ (in Ge). By the later, fuller set of those repeats, about one in nine distances between the minima, and one in seven Huang–Rhys factors, moved by 10% or more. Searching 26 crossings in all coordinates changed their barriers by about 20% of their mean, and lowered 5 by over 0.1 eV. In a small cell, VASP's HSE06 repeated 172 sums of the two relaxation energies to 0.3% of their mean in the wider gaps, and to 0.5% in the narrower. In one more it ended in another electronic state, and was 55% higher. A barrier that rests on an extended curve is rough. Searching 47 defects again, with three times the random moves, found a state that was over 0.1 eV lower at 5 of their 154 stable charges (3%), all in oxides.", "definitions": "Q is the mass-weighted distance along the straight line from the higher charge's minimum (x = 0) to the lower's (x = 1). A charge's relaxation energy is its energy at the other's structure above its own minimum. Its phonon energy is from the cell's curvature along Q about that minimum, and its Huang–Rhys factor counts the phonons in its relaxation. A barrier on the curves is the least classical energy at which the two states meet, with the carrier at its band's edge. Tunnelling or a crossing off the line can make a real activation energy far lower, and a repulsive centre's field adds to it. Marcus's is (released − λ)²/4λ, for the mean relaxation energy λ, where the two are within twofold. A capture is inverted if it releases more than the final charge's relaxation energy. Light's energies are vertical ones, between the level and that band's edge. They're given where they lie in the gap and both charges keep the carrier on the defect, and don't show that it glows. A width is at half height, for a Gaussian. It takes one vibration along the line for all those in the cell, and so is narrower than they would give wherever soft and stiff ones both take part. A cross-section is for direct capture by many phonons alone, into one final structure, and is the coefficient over √(3kT/m), with the density-of-states mass. It leaves out capture through excited or hydrogen-like states, other vibrations, Auger capture and light, so a real one can be far larger. The carrier is taken to be in its band, though many oxides trap holes by themselves. A host's atom between the sites, with an empty site beside it, has sometimes just swung aside by about 1 Å, with its bonds whole. A small v is a vacancy.", "notes_with_values_in_HSE06_unless_they_name_another_method": ["Some of these results are doubtful; see the notes after them."], "band_gap_eV": {"HSE06": 1.35, "DD-r²SCAN": 1.48, "HISS": 1.73, "r²SCAN": 1.03}, "level_above_valence_band_eV": {"HSE06": 0.5, "DD-r²SCAN": 0.55, "HISS": 0.49, "r²SCAN": 0.42}, "distance_between_the_minima_u½Å": {"HSE06": 2.56, "DD-r²SCAN": 2.42, "HISS": 2.52, "r²SCAN": 2.33}, "longest_move_of_an_atom_Å": {"HSE06": 0.13, "DD-r²SCAN": 0.12, "HISS": 0.13, "r²SCAN": 0.11}, "part_of_each_relaxation_energy_from_ions_beyond_the_cell_eV": 0.03, "states": [{"charge": 1, "net_spin_μB": 1, "structure_in_HSE06": "One Rh lies on a 4-fold site of In, with 4 P at 2.29 to 2.35 Å.", "relaxation_energy_eV": {"HSE06": 0.18, "DD-r²SCAN": 0.16, "HISS": 0.22, "r²SCAN": 0.13}, "phonon_energy_meV": {"HSE06": 14, "DD-r²SCAN": 14, "HISS": 16, "r²SCAN": 13}, "Huang_Rhys_factor": {"HSE06": 12.0, "DD-r²SCAN": 10.0, "HISS": 13.0, "r²SCAN": 9.0}}, {"charge": 0, "net_spin_μB": 2, "structure_in_HSE06": "One Rh lies on a 4-fold site of In, with 4 P at 2.30 to 2.37 Å.", "relaxation_energy_eV": {"HSE06": 0.19, "DD-r²SCAN": 0.18, "HISS": 0.23, "r²SCAN": 0.14}, "phonon_energy_meV": {"HSE06": 15, "DD-r²SCAN": 15, "HISS": 17, "r²SCAN": 14}, "Huang_Rhys_factor": {"HSE06": 12.0, "DD-r²SCAN": 11.0, "HISS": 13.0, "r²SCAN": 9.3}}], "electron_capture": {"reaction": "Rh_In(+1) + e⁻ → Rh_In(0)", "centre": "attractive", "energy_released_eV": {"HSE06": 0.85, "DD-r²SCAN": 0.92, "HISS": 1.24, "r²SCAN": 0.61}, "barrier_rests_on_an_extended_curve_in": "HSE06, DD-r²SCAN, HISS and r²SCAN", "barrier_on_the_curves_eV": {"HSE06": 0.53, "DD-r²SCAN": 0.74, "HISS": 1.0, "r²SCAN": 0.36}, "Marcus's_barrier_eV": {"HSE06": 0.59, "DD-r²SCAN": 0.83, "HISS": 1.14, "r²SCAN": 0.4}, "emitted_light_eV": {"HSE06": 0.66, "DD-r²SCAN": 0.75, "HISS": 1.0, "r²SCAN": 0.47}, "its_width_at_0_K_eV": {"HSE06": 0.14, "DD-r²SCAN": 0.14, "HISS": 0.16, "r²SCAN": 0.12}, "absorbed_light_that_frees_the_carrier_eV": {"HSE06": 1.03, "DD-r²SCAN": 1.09, "HISS": 1.45, "r²SCAN": 0.75}, "doubts_on_the_cross_section": "In HSE06 the capture releases over three times its relaxation energy, where one vibration gives far too little, and other routes usually take over. The coupling along the line is very weak, as it is where symmetry forbids it, so other vibrations, or a band just past the edge, may carry the capture. An attractive centre often captures much faster through its hydrogen-like states.", "direct_multiphonon_cross_section_at_300_K_cm²": {"HSE06": "under 1e-24", "DD-r²SCAN": "under 1e-24", "HISS": "under 1e-24", "r²SCAN": 8.3e-23}, "in_HSE06": {"coupling_eV_per_u½Å": 0.0001, "coupling_taken_at": "Rh_In(0)", "Sommerfeld_factor_at_300_K": 3.8}}, "hole_capture": {"reaction": "Rh_In(0) + h⁺ → Rh_In(+1)", "centre": "neutral", "energy_released_eV": {"HSE06": 0.5, "DD-r²SCAN": 0.55, "HISS": 0.49, "r²SCAN": 0.42}, "barrier_rests_on_an_extended_curve_in": "HSE06, DD-r²SCAN, HISS and r²SCAN", "barrier_on_the_curves_eV": {"HSE06": 0.16, "DD-r²SCAN": 0.26, "HISS": 0.1, "r²SCAN": 0.16}, "Marcus's_barrier_eV": {"HSE06": 0.14, "DD-r²SCAN": 0.22, "HISS": 0.08, "r²SCAN": 0.14}, "emitted_light_eV": {"HSE06": 0.32, "DD-r²SCAN": 0.39, "HISS": 0.28, "r²SCAN": 0.28}, "its_width_at_0_K_eV": {"HSE06": 0.13, "DD-r²SCAN": 0.13, "HISS": 0.15, "r²SCAN": 0.12}, "absorbed_light_that_frees_the_carrier_eV": {"HSE06": 0.69, "DD-r²SCAN": 0.73, "HISS": 0.72, "r²SCAN": 0.56}, "direct_multiphonon_cross_section_at_300_K_cm²": {"HSE06": 2.2e-16, "DD-r²SCAN": 2.2e-17, "HISS": 8.1e-16, "r²SCAN": 2.9e-16}, "its_range_among_the_hybrids_in_decades": 1.6, "in_HSE06": {"coupling_eV_per_u½Å": 0.027, "coupling_taken_at": "Rh_In(0)", "Sommerfeld_factor_at_300_K": 1.0, "coefficient_at_300_K_cm³_per_s": 3.1e-09, "cross_section_cm²": {"150 K": 2.2e-17, "450 K": 7.4e-16}, "its_activation_energy_near_300_K_eV": 0.09}}, "agreement_between_methods": {"the_level_lies": {"in the gap's lower half": "HSE06, DD-r²SCAN, HISS and r²SCAN"}, "the_lower_barrier_on_the_curves_is": {"the hole's": "HSE06, DD-r²SCAN, HISS and r²SCAN"}, "the_electron's_capture_is": {"inverted": "HSE06, DD-r²SCAN, HISS and r²SCAN"}, "the_hole's_capture_is": {"inverted": "HSE06, DD-r²SCAN, HISS and r²SCAN"}, "range_of_λ_among_the_hybrids_as_percent_of_its_mean": 28}, "atoms_in_HSE06": {"orbital_that_takes_the_carrier": "By Löwdin's projections at x = 0.5 and one k-point, which can make like atoms differ, it has 28% on Rh1 (mostly d), 18% on P3 (mostly p) and 16% on P1 (mostly p), and 7% on the half of the atoms that is furthest from the defect.", "bonds_and_near_distances_that_change_most_Å_from_+1_to_0": ["In1–P3 2.644 → 2.568", "In3–P1 2.644 → 2.569", "P3–Rh1 2.290 → 2.343", "P1–Rh1 2.290 → 2.334", "In2–P3 2.644 → 2.605", "In4–P3 2.605 → 2.573"], "columns": "atom | place at x = 0, in Å from the defect's middle | move to x = 1, in Å | moments at x = 0 and 1, in μB | Bader charges likewise", "nearest_atoms": ["Rh1 | 0.00 0.00 0.00 | 0.06 -0.01 0.01 | 0.41 0.93 | -0.01 0.05", "P1 | 1.36 1.23 1.36 | -0.03 0.08 0.09 | 0.04 0.14 | -0.63 -0.74", "P2 | -1.24 -1.36 1.36 | 0.00 0.02 0.00 | 0.04 0.04 | -0.63 -0.64", "P3 | 1.37 -1.37 -1.23 | -0.03 -0.08 -0.09 | 0.04 0.15 | -0.64 -0.75", "P4 | -1.36 1.36 -1.35 | 0.01 -0.02 0.02 | 0.17 0.17 | -0.78 -0.78", "In1 | 0.00 -2.92 -2.87 | 0.03 -0.04 -0.05 | 0.00 0.03 | 0.97 0.97", "In2 | 2.92 0.00 -2.87 | -0.03 -0.04 0.00 | 0.00 0.01 | 0.97 0.97", "In3 | 0.00 2.87 2.93 | 0.03 0.05 0.05 | 0.00 0.03 | 0.97 0.97", "In4 | 2.96 -2.96 0.07 | -0.03 0.01 -0.05 | 0.03 0.03 | 0.97 0.97"]}, "curves_in_HSE06": {"columns": "x | Q in u½Å | the cell's energy in eV above its own minimum, of Rh_In(+1) | of Rh_In(0). Brackets mark a point that the curve leaves out, as one charge's electrons are changing their state there or before it, and a dash one that wasn't obtained.", "points": ["-4.42 | -11.33 | 2.536 | –", "-3.13 | -8.02 | 1.373 | –", "-2.01 | -5.14 | 0.589 | –", "-0.96 | -2.46 | 0.138 | (0.393)", "0.00 | 0.00 | 0.000 | 0.163", "0.25 | 0.64 | 0.009 | 0.092", "0.50 | 1.28 | 0.038 | 0.041", "0.75 | 1.92 | 0.085 | 0.010", "1.00 | 2.56 | 0.151 | 0.000", "1.92 | 4.92 | (0.434) | 0.145", "2.86 | 7.33 | – | 0.608", "3.80 | 9.75 | – | 1.407", "4.78 | 12.26 | – | 2.600"]}, "host_crystal": {"primitive_cell_Å": ["2.9534 -2.9534 0.0000", "-2.9534 0.0000 -2.9533", "2.9534 2.9534 0.0000"], "supercell_matrix": [[-3, -6, -3], [-3, 0, 3], [-3, 0, -3]], "nearest_image_Å": 17.7, "means_over_directions_in_r²SCAN": {"optical_permittivity": 9.74, "static_permittivity": 12.7, "mean_longitudinal_optical_phonon_meV": 42}, "masses_of_one_band_and_valley_in_HSE06": {"electron": {"density_of_states": 0.081, "harmonic_mean": 0.081}, "hole": {"density_of_states": 0.68, "harmonic_mean": 0.17}}}, "notes_on_the_results": {"notes_with_values_in_HSE06_unless_they_name_another_method": ["In the search for starts Rh_In(0) had another spin within 0.1 eV, so its spin is undecided.", "In this host bonds that should be equal can come out slightly unequal. "]}, "run_times": ["HSE06 relaxation and search for lower electronic states in our DFT code, 3 runs (216 atoms): 49 to 63 s each on one H100.", "HSE06 in our DFT code: both charges' relaxations, the points of both curves, and the searches for lower electronic states (216 atoms): 542 s on one H100.", "HSE06 relaxation of the perfect supercell, and band edges in the primitive cell, in our DFT code (216 atoms): 14 s on one H100.", "HSE06 electron–phonon couplings with the band edges in our DFT code (216 atoms): 223 s on one H100.", "DD-r²SCAN in our DFT code: both charges' relaxations, the points of both curves, and the searches for lower electronic states (216 atoms): 767 s on one H100.", "DD-r²SCAN relaxation of the perfect supercell, and band edges in the primitive cell, in our DFT code (216 atoms): 17 s on one H100.", "HISS in our DFT code: both charges' relaxations, the points of both curves, and the searches for lower electronic states (216 atoms): 679 s on one H100.", "HISS relaxation of the perfect supercell, and band edges in the primitive cell, in our DFT code (216 atoms): 27 s on one H100.", "r²SCAN in our DFT code: both charges' relaxations, the points of both curves, and the searches for lower electronic states (216 atoms): 2,704 s on 32 vCPUs (AMD EPYC).", "r²SCAN relaxation of the perfect supercell, and band edges in the primitive cell, in our DFT code (216 atoms): 38 s on 32 vCPUs (AMD EPYC)."]}